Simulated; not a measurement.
{"series": "Reduction of Ce(IV) with 1 × L, at a net charge of +3, to Ce(III), with no proton", "what_changes": "the ligand L", "about": "These values are gathered from the members' own records, and the series may have further members that aren't given here. A pair of members is compared in the methods that have both. The methods disagree on it if two put it in opposite orders, each by more than any stated margin, and it's otherwise too close to tell if one is within that margin. Signs are counted likewise. A percentage is null where the mean size is within the margin. Agreement between methods doesn't show that they're right.", "quantities": [{"quantity": "standard potential against the hydrogen electrode, in V, with 12 outer waters", "methods_and_checks": ["Single points in def2-TZVPD and SMD water, with any CCSD(T) in a local approximation (DLPNO) and near its basis limit, on B3LYP-D4's structures and vibrations of the lowest forms that a learned potential proposed, at 25 °C. Any CCSD(T) has ωB97M-V's outer waters. All methods share their arrangements, which scatter by about 6 kJ/mol a solute, so small differences between members may be chance. Against 76 potentials that were measured, or follow from measured constants, ωB97M-V's values with 12 outer waters were 0.20 V off on average (34% of their mean size), with a mean error of +0.12. The other methods' average misses were: PBE0-D3(BJ) 0.19, r²SCAN-D4 0.31, CCSD(T) 0.08 (on 12). Between like-charged cases that differ only in the ion or the ligand, the 104 changes were off by 35% of their measured mean size, and 96% of the 83 of 0.2 V or more had the right sign. Within one oxidation state, the 46 changes were off by 14% of their measured mean size, and 100% of the 35 of 0.2 V or more had the right sign. The check of ωB97M-V, whose marks were 0.3 V, 50% and 85%, was passed."], "members": [{"member": "acetate", "note": "[Ce(C₂H₄O₂)(OH)(H₂O)₇]³⁺ + e⁻ ⇌ [Ce(C₂H₃O₂)(H₂O)₇]²⁺ + H₂O.", "ωB97M-V": 1.96, "PBE0-D3(BJ)": 2.02, "r²SCAN-D4": 1.01}, {"member": "acetylacetonate", "note": "[Ce(C₅H₇O₂)(H₂O)₆]³⁺ + e⁻ ⇌ [Ce(C₅H₇O₂)(H₂O)₆]²⁺.", "ωB97M-V": 1.7, "PBE0-D3(BJ)": 1.71, "r²SCAN-D4": 0.7}, {"member": "chloride", "note": "[CeCl(H₂O)₇]³⁺ + e⁻ ⇌ [CeCl(H₂O)₇]²⁺.", "ωB97M-V": 2.04, "PBE0-D3(BJ)": 2.03, "r²SCAN-D4": 0.97}, {"member": "fluoride", "note": "[CeF(H₂O)₇]³⁺ + e⁻ ⇌ [CeF(H₂O)₇]²⁺. Its record lists a doubt.", "ωB97M-V": 1.88, "PBE0-D3(BJ)": 1.96, "r²SCAN-D4": 0.98}, {"member": "glycinate", "note": "[Ce(C₂H₅NO₂)(OH)(H₂O)₅]³⁺ + H₂O + e⁻ ⇌ [Ce(C₂H₄NO₂)(H₂O)₇]²⁺.", "ωB97M-V": 1.72, "PBE0-D3(BJ)": 1.62, "r²SCAN-D4": 0.79}, {"member": "nitrate", "note": "[Ce(NO₃)(H₂O)₈]³⁺ + e⁻ ⇌ [Ce(NO₃)(H₂O)₇]²⁺ + H₂O.", "ωB97M-V": 2.37, "PBE0-D3(BJ)": 2.49, "r²SCAN-D4": 1.38}, {"member": "peroxide", "note": "[Ce(HO₂)(H₂O)₇]³⁺ + e⁻ ⇌ [Ce(HO₂)(H₂O)₆]²⁺ + H₂O.", "ωB97M-V": 1.51, "PBE0-D3(BJ)": 1.62, "r²SCAN-D4": 0.56}, {"member": "phosphate", "note": "[Ce(H₂PO₄)(H₂O)₈]³⁺ + e⁻ ⇌ [Ce(H₂PO₄)(H₂O)₇]²⁺ + H₂O.", "ωB97M-V": 2.11, "PBE0-D3(BJ)": 2.29, "r²SCAN-D4": 1.14}, {"member": "silicate", "note": "[Ce(H₃SiO₄)(H₂O)₇]³⁺ + e⁻ ⇌ [Ce(H₃SiO₄)(H₂O)₇]²⁺.", "ωB97M-V": 1.89, "PBE0-D3(BJ)": 2.01, "r²SCAN-D4": 0.98}], "agreement": {"margin": 0.05, "all methods": {"on_each_member's_sign": {"agree": 9, "disagree": 0}, "on_each_pair's_order": {"agree": 28, "disagree": 1, "too_close_to_tell": 7}}, "PBE0-D3(BJ) against ωB97M-V": {"on_each_member's_sign": {"agree": 9, "disagree": 0}, "on_each_pair's_order": {"agree": 30, "disagree": 0, "too_close_to_tell": 6}, "mean_difference": 0.0633, "mean_absolute_difference_as_percent_of_the_mean_size": 4.6, "mean_absolute_difference_in_changes_between_members_as_percent_of_their_mean_size": 33.0}, "r²SCAN-D4 against ωB97M-V": {"on_each_member's_sign": {"agree": 9, "disagree": 0}, "on_each_pair's_order": {"agree": 29, "disagree": 0, "too_close_to_tell": 7}, "mean_difference": -0.963, "mean_absolute_difference_as_percent_of_the_mean_size": 50.5, "mean_absolute_difference_in_changes_between_members_as_percent_of_their_mean_size": 20.2}}}, {"quantity": "standard potential against the hydrogen electrode, in V, with no outer waters", "methods_and_checks": ["Single points in def2-TZVPD and SMD water, with any CCSD(T) in a local approximation (DLPNO) and near its basis limit, on B3LYP-D4's structures and vibrations of the lowest forms that a learned potential proposed, at 25 °C. Each species' form was chosen by ωB97M-V, allowing for outer waters, and so needn't be its lowest without them, or in another method. Against 76 potentials that were measured, or follow from measured constants, ωB97M-V's values with no outer waters were 0.47 V off on average (83% of their mean size), with a mean error of +0.43. The other methods' average misses were: PBE0-D3(BJ) 0.36, r²SCAN-D4 0.27, LC-ωPBE-D3(BJ) 0.44, CCSD(T) 0.29 (on 12). Between like-charged cases that differ only in the ion or the ligand, the 104 changes were off by 29% of their measured mean size, and 99% of the 83 of 0.2 V or more had the right sign. Within one oxidation state, the 46 changes were off by 18% of their measured mean size, and 100% of the 35 of 0.2 V or more had the right sign. The check of ωB97M-V, whose marks were 0.3 V, 50% and 85%, was missed."], "members": [{"member": "acetate", "note": "[Ce(C₂H₄O₂)(OH)(H₂O)₇]³⁺ + e⁻ ⇌ [Ce(C₂H₃O₂)(H₂O)₇]²⁺ + H₂O.", "ωB97M-V": 2.5, "PBE0-D3(BJ)": 2.33, "r²SCAN-D4": 1.38, "LC-ωPBE-D3(BJ)": 2.77}, {"member": "acetylacetonate", "note": "[Ce(C₅H₇O₂)(H₂O)₆]³⁺ + H₂O + e⁻ ⇌ [Ce(C₅H₇O₂)(H₂O)₇]²⁺.", "ωB97M-V": 2.16, "PBE0-D3(BJ)": 1.88, "r²SCAN-D4": 0.98, "LC-ωPBE-D3(BJ)": 2.36}, {"member": "chloride", "note": "[CeCl(H₂O)₇]³⁺ + e⁻ ⇌ [CeCl(H₂O)₇]²⁺.", "ωB97M-V": 2.68, "PBE0-D3(BJ)": 2.47, "r²SCAN-D4": 1.51, "LC-ωPBE-D3(BJ)": 2.98}, {"member": "fluoride", "note": "[CeF(H₂O)₇]³⁺ + e⁻ ⇌ [CeF(H₂O)₇]²⁺. Its record lists a doubt.", "ωB97M-V": 2.32, "PBE0-D3(BJ)": 2.2, "r²SCAN-D4": 1.29, "LC-ωPBE-D3(BJ)": 2.61}, {"member": "glycinate", "note": "[Ce(C₂H₅NO₂)(OH)(H₂O)₅]³⁺ + H₂O + e⁻ ⇌ [Ce(C₂H₄NO₂)(H₂O)₇]²⁺.", "ωB97M-V": 1.8, "PBE0-D3(BJ)": 1.53, "r²SCAN-D4": 0.66, "LC-ωPBE-D3(BJ)": 1.92}, {"member": "nitrate", "note": "[Ce(NO₃)(H₂O)₈]³⁺ + e⁻ ⇌ [Ce(NO₃)(H₂O)₇]²⁺ + H₂O.", "ωB97M-V": 2.97, "PBE0-D3(BJ)": 2.81, "r²SCAN-D4": 1.77, "LC-ωPBE-D3(BJ)": 3.34}, {"member": "peroxide", "note": "[Ce(HO₂)(H₂O)₇]³⁺ + e⁻ ⇌ [Ce(HO₂)(H₂O)₆]²⁺ + H₂O.", "ωB97M-V": 1.9, "PBE0-D3(BJ)": 1.75, "r²SCAN-D4": 0.79, "LC-ωPBE-D3(BJ)": 2.16}, {"member": "phosphate", "note": "[Ce(H₂PO₄)(H₂O)₈]³⁺ + e⁻ ⇌ [Ce(H₂PO₄)(H₂O)₇]²⁺ + H₂O.", "ωB97M-V": 2.53, "PBE0-D3(BJ)": 2.43, "r²SCAN-D4": 1.36, "LC-ωPBE-D3(BJ)": 2.92}, {"member": "silicate", "note": "[Ce(H₃SiO₄)(H₂O)₇]³⁺ + e⁻ ⇌ [Ce(H₃SiO₄)(H₂O)₇]²⁺.", "ωB97M-V": 2.15, "PBE0-D3(BJ)": 1.99, "r²SCAN-D4": 1.09, "LC-ωPBE-D3(BJ)": 2.41}], "agreement": {"margin": 0.05, "all methods": {"on_each_member's_sign": {"agree": 9, "disagree": 0}, "on_each_pair's_order": {"agree": 33, "disagree": 0, "too_close_to_tell": 3}}, "PBE0-D3(BJ) against ωB97M-V": {"on_each_member's_sign": {"agree": 9, "disagree": 0}, "on_each_pair's_order": {"agree": 33, "disagree": 0, "too_close_to_tell": 3}, "mean_difference": -0.18, "mean_absolute_difference_as_percent_of_the_mean_size": 7.7, "mean_absolute_difference_in_changes_between_members_as_percent_of_their_mean_size": 16.0}, "r²SCAN-D4 against ωB97M-V": {"on_each_member's_sign": {"agree": 9, "disagree": 0}, "on_each_pair's_order": {"agree": 34, "disagree": 0, "too_close_to_tell": 2}, "mean_difference": -1.13, "mean_absolute_difference_as_percent_of_the_mean_size": 48.5, "mean_absolute_difference_in_changes_between_members_as_percent_of_their_mean_size": 14.9}, "LC-ωPBE-D3(BJ) against ωB97M-V": {"on_each_member's_sign": {"agree": 9, "disagree": 0}, "on_each_pair's_order": {"agree": 34, "disagree": 0, "too_close_to_tell": 2}, "mean_difference": 0.273, "mean_absolute_difference_as_percent_of_the_mean_size": 11.7, "mean_absolute_difference_in_changes_between_members_as_percent_of_their_mean_size": 20.9}}}]}